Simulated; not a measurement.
{"formula": "Cs2SrTa6Cl18", "space_group": "R-3", "property": "relaxed structure and formation energy", "method": {"name": "r²SCAN+rVV10", "program": "dft"}, "notes": ["A learned potential took the relaxation's first steps, and DFT finished it. No distortion of lower symmetry was looked for, except any that an order of spins or orbitals brings, so the crystal may be unstable against one.", "The values with spin–orbit coupling rest on a further run, with no atom moved. All the others leave it out.", "The hull is built from a list of measured and predicted phases of these elements, in the same method. Most of those were relaxed by a learned potential and then loosely by DFT, which in a few left the potential's cell as it was.", "In our tests the cohesive energies of 22 transition metals missed by 0.4 eV per atom on average, and a compound carries its elements' errors in proportion.", "A label such as Cl1 counts that element's sites, in the structure's order.", "Our list of phases has no other structure of this formula, so none was compared.", "The gap of a halide in r²SCAN+rVV10 is typically 25 to 35% too narrow, by our tests.", "With spin–orbit coupling a gap in r²SCAN+rVV10 is usually too narrow, so it needn't be nearer the real one than the gap without."], "values": {"formation_energy_eV_per_atom": -1.884, "energy_above_hull_meV_per_atom": 0, "cohesive_energy_eV_per_atom": 4.74, "band_gap_eV": 1.53, "gap_is_direct": true, "least_direct_gap_eV": 1.53, "density_g_per_cm3": 5.13, "volume_Å3_per_atom": 24.9, "magnetic_order": "none", "formation_energy_with_spin_orbit_eV_per_atom": -1.881, "band_gap_with_spin_orbit_eV": 1.4, "least_direct_gap_with_spin_orbit_eV": 1.4, "dimensions_of_bonding": 3, "is_polar": false, "nearest_neighbours_Å": {"Ta–Cl": 2.46, "Sr–Cl": 2.88, "Cs–Cl": 3.47}, "neighbours": {"Cs": "12 Cl at 3.47 to 3.65 Å [CsCl₁₂ anticuboctahedron]", "Sr": "6 Cl at 2.88 Å [SrCl₆ octahedron]", "Ta": "5 Cl at 2.46 to 2.60 Å and 4 Ta (2 at 2.87 and 2 at 2.88 Å)", "Cl1": "1 Ta at 2.60 Å, 1 Sr at 2.88 Å and 1 Cs at 3.47 Å", "Cl2": "2 Ta at 2.47 and 2.48 Å (71° apart) and 2 Cs at 3.62 and 3.65 Å", "Cl3": "2 Ta at 2.46 Å (71° apart) and 1 Cs at 3.61 Å"}, "lowest_mixture_of_other_formulas": [{"formula": "CsSrTa6Cl18", "space_group": "P-31c", "share_of_atoms": 0.586, "formation_energy_eV_per_atom": -1.833, "structure_is_from": "the Materials Project"}, {"formula": "Cs2Ta3Cl9", "space_group": "C2/m", "share_of_atoms": 0.361, "formation_energy_eV_per_atom": -1.828, "structure_is_by_analogy": true}, {"formula": "SrCl2", "space_group": "Pnma", "share_of_atoms": 0.043, "formation_energy_eV_per_atom": -2.932, "structure_is_by_analogy": true}, {"formula": "Ta", "space_group": "P-42_1m", "share_of_atoms": 0.01, "formation_energy_eV_per_atom": -0.005, "lies_below_the_elements_reference": true, "structure_is_from": "the Materials Project"}], "energy_above_that_mixture_meV_per_atom": -23}, "structure": {"cell": {"a": 9.443, "c": 26.119}, "sites": [["Cs", "6c", 0, 0, 0.2768], ["Sr", "3a", 0, 0, 0], ["Ta", "18f", 0.0345, 0.1908, 0.5448], ["Cl", "18f", 0.0261, 0.2609, 0.9361], ["Cl", "18f", 0.0409, 0.2286, 0.3924], ["Cl", "18f", 0.0626, 0.2528, 0.166]], "relaxed_in": "r²SCAN+rVV10", "before_relaxation": {"source": "a guess, made by putting other elements into another crystal's structure, and relaxing or resizing it with learned potentials", "space_group": "R-3", "cell": {"a": 9.571, "c": 26.32}, "sites": [["Cs", "6c", 0, 0, 0.276], ["Sr", "3a", 0, 0, 0], ["Ta", "18f", 0.0363, 0.19, 0.5447], ["Cl", "18f", 0.0212, 0.2587, 0.9361], ["Cl", "18f", 0.0424, 0.2262, 0.3929], ["Cl", "18f", 0.063, 0.2587, 0.1661]]}}, "notes_on_the_results": {"notes": ["Through its 6 Cl, Sr shares corners with 6 Ta. Through its 5 Cl, Ta shares corners with 1 Sr and 4 Ta (Ta–Cl–Ta 71°). That count leaves out Cs.", "The formation energy is relative to bcc Cs, fcc Sr (ferromagnetic in r²SCAN+rVV10, unlike the real metal; the moments lower that metal by about 8 meV per Sr atom), bcc Ta and Cl₂ molecules.", "The SrCl₂ in the mixture lies 9 meV per atom below a measured form, which is in space group Fm-3m (COD 1541509).", "The relaxed crystal is itself among the listed phases, one built by analogy with a form of Cs₂PbTa₆Cl₁₈.", "No moments survive from a start with parallel spins.", "The band gap is direct, at the zone-boundary point k = (0, 0, 1.5). Here k is in the reciprocal axes of the conventional cell."], "on_the_method": {"known_error": "On compounds with a large volume per atom in our tests, it missed measured formation enthalpies by 0.06 eV per atom and volumes by 1.7% on average. Its competing phases and elements may have used any of our builds. Put on one zero, their energies agreed within 0.13 meV per atom in nine of ten, but about one magnetic run in fifty ended in another state."}}, "run_times": {"relaxation_and_ground_state": ["The learned potential PET-MAD, first guess at the structure, which DFT may not use (27 atoms): 23 s on 4 vCPUs (Intel Xeon).", "r²SCAN+rVV10 single point, 2 runs (27 atoms): 9 s (16 k-points, spin-polarised) and 12 s (4×4×4 k-mesh) on 16 vCPUs (Intel Xeon).", "r²SCAN+rVV10 single point (27 atoms, 16 k-points): 15 s on 4 vCPUs (Intel Xeon).", "r²SCAN+rVV10 relaxation (27 atoms, 16 k-points, 5 steps): 7 s on 16 vCPUs (Intel Xeon).", "r²SCAN+rVV10 single point with band energies, 2 runs (27 atoms, 16 k-points): 7 s (bands at 4 k-points) and 17 s (bands at 38 k-points) on 16 vCPUs (Intel Xeon).", "r²SCAN+rVV10+SOC single point with band energies, 2 runs (27 atoms, 16 k-points): 21 s (bands at 9 k-points) and 22 s (with a search for the band edges over many further k-points) on 16 vCPUs (Intel Xeon).", "Together these used 28 vCPU-minutes."]}}